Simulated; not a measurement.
{"series": "the step H in the O vacancy → the vacancy + H on a nearby anion, in a cell of charge +1, at the O vacancy of amorphous Hf₀.₅Zr₀.₅O₂ in a stack of amorphous Hf₀.₅Zr₀.₅O₂ on amorphous SiO₂, by its depth at interface 1, amorphous Hf₀.₅Zr₀.₅O₂ under amorphous SiO₂", "what_changes": "its depth, and with it the local bonds and strain, which differ from site to site", "about": "These values are gathered from the members' own records, and the series may have further members that aren't given here. A pair of members is compared in the methods that have both. The methods disagree on it if two put it in opposite orders, each by more than any stated margin, and it's otherwise too close to tell if one is within that margin. Signs are counted likewise. A percentage is null where the mean size is within the margin. Agreement between methods doesn't show that they're right.", "quantities": [{"quantity": "the barrier from the start, in eV", "methods_and_checks": ["Plane-wave PAW DFT, with waves that fade out about a cutoff of 510 eV and end at 561, the one k-point (¼, ¼, ¼) and 0.01 eV of Gaussian smearing. A learned potential proposed each route, and r²SCAN and HSE06 each relaxed its ends and its elastic band, unless a member's note says otherwise. The other hybrids are single points on HSE06's path, and the other functionals on r²SCAN's. Each member has its own lowest route, so the partner atoms can differ, as well as what the series changes. A route has a start and an end. Each is this route's own local minimum, with the reactants or the products side by side, and their lowest form can lie well under it. Against 10 measured activation energies of H₂'s reaction with dangling bonds and of the H's loss, with zero-point terms, HSE06 was 0.35 eV off on average (16% of their size). That missed our marks, but beat predicting no change between like cases. The others' mean misses were: HISS 0.36 eV (17%), r²SCAN 0.39 eV (18%). At the Si and Ge of a channel, its barriers counted from H₂ in the gas were on average 0.33 eV too low (21%), and its energies to free an H atom 0.48 eV too high (18%). Some of the measured barriers count from H₂ dissolved in the oxide, which could move that first error by 0.1 eV (6%) either way. Those are all in Si, SiGe, SiC or SiO₂, and no other material's, passivant's or step's energy was checked."], "members": [{"member": "at a depth of 1.2 Å (O222, which was bonded to three Hf)", "HSE06": 2.91, "HISS": 3.08, "r²SCAN": 3.0}, {"member": "at a depth of 1.9 Å (O114, which was bonded to two Hf and two Zr)", "note": "In r²SCAN another route's end, with the products placed otherwise, lies 0.22 eV under this one's, so the barrier from there is that much higher.", "HSE06": 2.82, "HISS": 3.05, "r²SCAN": 2.83}, {"member": "at a depth of 2.7 Å (O80, which was bonded to two Hf and one Zr)", "note": "The two paths differ in whether Zr35–O120 changes, so some of the functionals' spread may come from that.", "HSE06": 3.01, "HISS": 3.24, "r²SCAN": 3.1}, {"member": "at a depth of 5.6 Å (O189, which was bonded to three Zr)", "note": "In HSE06 and r²SCAN the program warned that an end may lie above its minimum, which would make the barrier from it too low. In HSE06 and r²SCAN an atom over 5 Å away moves by over 0.4 Å between the ends, so the energies may include a change in the stack itself. The two paths differ in whether Hf28–O89 and Zr39–O105 change, so some of the functionals' spread may come from that.", "HSE06": 2.58, "HISS": 2.78, "r²SCAN": 2.52}], "agreement": {"margin": 0.05, "all methods": {"on_each_member's_sign": {"agree": 4, "disagree": 0}, "on_each_pair's_order": {"agree": 5, "disagree": 0, "too_close_to_tell": 1}}, "HISS against HSE06": {"on_each_member's_sign": {"agree": 4, "disagree": 0}, "on_each_pair's_order": {"agree": 5, "disagree": 0, "too_close_to_tell": 1}, "mean_difference": 0.208, "mean_absolute_difference_as_percent_of_the_mean_size": 7.3, "mean_absolute_difference_in_changes_between_members_as_percent_of_their_mean_size": 15.2}, "r²SCAN against HSE06": {"on_each_member's_sign": {"agree": 4, "disagree": 0}, "on_each_pair's_order": {"agree": 6, "disagree": 0}, "mean_difference": 0.0325, "mean_absolute_difference_as_percent_of_the_mean_size": 2.2, "mean_absolute_difference_in_changes_between_members_as_percent_of_their_mean_size": 38.4}}}, {"quantity": "the reverse barrier, in eV", "methods_and_checks": ["Plane-wave PAW DFT, with waves that fade out about a cutoff of 510 eV and end at 561, the one k-point (¼, ¼, ¼) and 0.01 eV of Gaussian smearing. A learned potential proposed each route, and r²SCAN and HSE06 each relaxed its ends and its elastic band, unless a member's note says otherwise. The other hybrids are single points on HSE06's path, and the other functionals on r²SCAN's. Each member has its own lowest route, so the partner atoms can differ, as well as what the series changes. A route has a start and an end. Each is this route's own local minimum, with the reactants or the products side by side, and their lowest form can lie well under it. Against 10 measured activation energies of H₂'s reaction with dangling bonds and of the H's loss, with zero-point terms, HSE06 was 0.35 eV off on average (16% of their size). That missed our marks, but beat predicting no change between like cases. The others' mean misses were: HISS 0.36 eV (17%), r²SCAN 0.39 eV (18%). At the Si and Ge of a channel, its barriers counted from H₂ in the gas were on average 0.33 eV too low (21%), and its energies to free an H atom 0.48 eV too high (18%). Some of the measured barriers count from H₂ dissolved in the oxide, which could move that first error by 0.1 eV (6%) either way. Those are all in Si, SiGe, SiC or SiO₂, and no other material's, passivant's or step's energy was checked."], "members": [{"member": "at a depth of 1.2 Å (O222, which was bonded to three Hf)", "HSE06": 0.53, "HISS": 0.56, "r²SCAN": 0.55}, {"member": "at a depth of 1.9 Å (O114, which was bonded to two Hf and two Zr)", "note": "In r²SCAN another route's end, with the products placed otherwise, lies 0.22 eV under this one's, so the barrier from there is that much higher.", "HSE06": 0.45, "HISS": 0.58, "r²SCAN": 0.35}, {"member": "at a depth of 2.7 Å (O80, which was bonded to two Hf and one Zr)", "note": "The two paths differ in whether Zr35–O120 changes, so some of the functionals' spread may come from that.", "HSE06": 0.27, "HISS": 0.3, "r²SCAN": 0.29}, {"member": "at a depth of 5.6 Å (O189, which was bonded to three Zr)", "note": "In HSE06 and r²SCAN the program warned that an end may lie above its minimum, which would make the barrier from it too low. In HSE06 and r²SCAN an atom over 5 Å away moves by over 0.4 Å between the ends, so the energies may include a change in the stack itself. The two paths differ in whether Hf28–O89 and Zr39–O105 change, so some of the functionals' spread may come from that.", "HSE06": 0.48, "HISS": 0.57, "r²SCAN": 0.41}], "agreement": {"margin": 0.05, "all methods": {"on_each_member's_sign": {"agree": 4, "disagree": 0}, "on_each_pair's_order": {"agree": 3, "disagree": 0, "too_close_to_tell": 3}}, "HISS against HSE06": {"on_each_member's_sign": {"agree": 4, "disagree": 0}, "on_each_pair's_order": {"agree": 3, "disagree": 0, "too_close_to_tell": 3}, "mean_difference": 0.07, "mean_absolute_difference_as_percent_of_the_mean_size": 16.2, "mean_absolute_difference_in_changes_between_members_as_percent_of_their_mean_size": 44.4}, "r²SCAN against HSE06": {"on_each_member's_sign": {"agree": 4, "disagree": 0}, "on_each_pair's_order": {"agree": 4, "disagree": 0, "too_close_to_tell": 2}, "mean_difference": -0.0325, "mean_absolute_difference_as_percent_of_the_mean_size": 12.1, "mean_absolute_difference_in_changes_between_members_as_percent_of_their_mean_size": 55.6}}}, {"quantity": "the reaction energy, in eV", "methods_and_checks": ["Plane-wave PAW DFT, with waves that fade out about a cutoff of 510 eV and end at 561, the one k-point (¼, ¼, ¼) and 0.01 eV of Gaussian smearing. A learned potential proposed each route, and r²SCAN and HSE06 each relaxed its ends and its elastic band, unless a member's note says otherwise. The other hybrids are single points on HSE06's path, and the other functionals on r²SCAN's. Each member has its own lowest route, so the partner atoms can differ, as well as what the series changes. A route has a start and an end. Each is this route's own local minimum, with the reactants or the products side by side, and their lowest form can lie well under it. Against 10 measured activation energies of H₂'s reaction with dangling bonds and of the H's loss, with zero-point terms, HSE06 was 0.35 eV off on average (16% of their size). That missed our marks, but beat predicting no change between like cases. The others' mean misses were: HISS 0.36 eV (17%), r²SCAN 0.39 eV (18%). At the Si and Ge of a channel, its barriers counted from H₂ in the gas were on average 0.33 eV too low (21%), and its energies to free an H atom 0.48 eV too high (18%). Some of the measured barriers count from H₂ dissolved in the oxide, which could move that first error by 0.1 eV (6%) either way. Those are all in Si, SiGe, SiC or SiO₂, and no other material's, passivant's or step's energy was checked."], "members": [{"member": "at a depth of 1.2 Å (O222, which was bonded to three Hf)", "HSE06": 2.38, "HISS": 2.52, "r²SCAN": 2.45}, {"member": "at a depth of 1.9 Å (O114, which was bonded to two Hf and two Zr)", "note": "In r²SCAN another route's end, with the products placed otherwise, lies 0.22 eV under this one's, so the barrier from there is that much higher.", "HSE06": 2.36, "HISS": 2.47, "r²SCAN": 2.48}, {"member": "at a depth of 2.7 Å (O80, which was bonded to two Hf and one Zr)", "note": "The two paths differ in whether Zr35–O120 changes, so some of the functionals' spread may come from that.", "HSE06": 2.74, "HISS": 2.94, "r²SCAN": 2.81}, {"member": "at a depth of 5.6 Å (O189, which was bonded to three Zr)", "note": "In HSE06 and r²SCAN the program warned that an end may lie above its minimum, which would make the barrier from it too low. In HSE06 and r²SCAN an atom over 5 Å away moves by over 0.4 Å between the ends, so the energies may include a change in the stack itself. The two paths differ in whether Hf28–O89 and Zr39–O105 change, so some of the functionals' spread may come from that.", "HSE06": 2.1, "HISS": 2.21, "r²SCAN": 2.1}], "agreement": {"margin": 0.05, "all methods": {"on_each_member's_sign": {"agree": 4, "disagree": 0}, "on_each_pair's_order": {"agree": 5, "disagree": 0, "too_close_to_tell": 1}}, "HISS against HSE06": {"on_each_member's_sign": {"agree": 4, "disagree": 0}, "on_each_pair's_order": {"agree": 5, "disagree": 0, "too_close_to_tell": 1}, "mean_difference": 0.14, "mean_absolute_difference_as_percent_of_the_mean_size": 5.8, "mean_absolute_difference_in_changes_between_members_as_percent_of_their_mean_size": 15.5}, "r²SCAN against HSE06": {"on_each_member's_sign": {"agree": 4, "disagree": 0}, "on_each_pair's_order": {"agree": 5, "disagree": 0, "too_close_to_tell": 1}, "mean_difference": 0.065, "mean_absolute_difference_as_percent_of_the_mean_size": 2.7, "mean_absolute_difference_in_changes_between_members_as_percent_of_their_mean_size": 18.6}}}]}